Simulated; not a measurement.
{"formula": "Mg6Cu2Ag", "space_group": "Immm", "property": "plasma frequency and Fermi velocity", "method": {"name": "r²SCAN", "program": "The DFT code and BoltzTraP2 26.3.1", "known_error": "In our tests on 28 metals, its plasma frequencies missed the measured ones by 13% in the median and were mostly too high, most of all in the magnets Fe and FeSn, at 1.7 and 2.6 times the measured."}, "notes": ["BoltzTraP2 interpolated the bands from 5373 irreducible k-points. The sums over the Fermi surface are at 300 K, without spin–orbit coupling. The plasma frequency is Drude's, unscreened. All electrons are taken to have one mean free path λ, which isn't calculated. Correlations that make electrons heavier are left out."], "values": {"plasma_frequency_eV": 4.94, "rms_fermi_velocity_1e5_m_per_s": 7.88, "resistivity_times_mean_free_path_1e-16_ohm_m2": 17.1, "lowest_plasma_frequency_eV": 4.7, "highest_plasma_frequency_eV": 5.11, "resistivity_times_mean_free_path_along_best_axis_1e-16_ohm_m2": 16.2, "resistivity_times_mean_free_path_along_worst_axis_1e-16_ohm_m2": 19.0}, "structure": {"cell": {"a": 8.324, "b": 8.654, "c": 9.32}, "sites": [["Mg", "8l", 0, 0.2048, 0.1694], ["Mg", "8m", 0.3018, 0, 0.2487], ["Mg", "8n", 0.3143, 0.2825, 0], ["Cu", "4e", 0.1568, 0, 0], ["Cu", "4i", 0, 0, 0.3723], ["Ag", "2b", 0, 0.5, 0.5], ["Ag", "2d", 0.5, 0, 0.5]], "relaxed_in": "r²SCAN", "starting_structure": "a calculated one from the Alexandria database"}, "ground_state": {"method": "r²SCAN", "program": "dft", "energy_above_hull_meV_per_atom": 25, "magnetic_order": "none"}, "notes_on_the_results": {"notes": ["The plasma frequency is 5.11 eV along b, 5.01 along c and 4.70 along a, with a root mean square of 4.94. On their own k-mesh, these sums have 0.28 states per eV and atom at the Fermi level.", "The resistivity times λ is 16.2 × 10⁻¹⁶ Ω m² along b, 16.5 along c and 19.0 along a, with a harmonic mean of 17.1."]}, "run_times": {"this_property": ["r²SCAN single point with band energies, 19 runs (18 atoms, 5×5×5 k-mesh): from 14 s (bands at 280 k-points) to 79 s (bands at 767 k-points) on 16 vCPUs, summing to 14 min.", "BoltzTraP2, band interpolation and Boltzmann transport, 5 runs (18 atoms): from 8 s (9 bands, 125 irreducible k-points) to 31 s (9 bands, 1,879 irreducible k-points) on 4 vCPUs, summing to 72 s.", "BoltzTraP2, band interpolation and Boltzmann transport (18 atoms, 9 bands, 5,373 irreducible k-points): 1.7 min on 32 vCPUs (Intel Xeon).", "Together these used 4.6 vCPU-hours."]}}